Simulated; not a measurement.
{"formula": "Na4Ce2Cl9", "space_group": "P-3c1", "property": "electric field gradients and quadrupole couplings", "method": {"name": "r²SCAN+U (U = 1 eV on Ce)", "program": "dft", "known_error": "In our tests on 74 crystals, none a known magnet or with a U, 83 quadrupole couplings lay typically 10% from the measured ones, but small ones can be far off, and in four salts with nearly degenerate d orbitals Fe's Mössbauer splittings were mostly 1.6 to 3 times too large."}, "notes": ["The gradients are for atoms at rest. Vzz is the tensor's principal value of largest size. A coupling is the size of eQVzz/h, for the isotope's tabulated quadrupole moment Q (Stone, IAEA, INDC(NDS)-0833, 2021). A site's number counts its element's sites in the structure's order.", "Spin–orbit coupling is left out, which can move the gradients at and beside Ce. In our tests it moved some heavy elements' by next to nothing, and Bi's in Bi₂Se₃ by over half.", "The gradients are those of the magnetic state, whose order, uneven filling of the orbitals or slight distortion can give a site a gradient or an asymmetry that the structure's symmetry forbids. Where it makes a site's atoms differ, the largest is given. An NQR line leaves out the hyperfine field of that order, which would split it.", "The remaining notes are on the crystal's structure and ground state.", "In our tests on UO₂, CeO₂ and CeF₃, the gap in r²SCAN+U was about 1 to 3 eV too narrow (against the measured gaps in Chen and Kaltsoyannis, J. Phys. Chem. C 126, 11426, 2022; Lukens et al., Chemical Science, 2023; and Itoh et al., Journal of Luminescence, 2009).", "r²SCAN+U can choose the wrong magnetic order, or give one to a crystal that really has none."], "caution": "Some of these results are doubtful; see the notes after them.", "structure": {"cell": {"a": 7.122, "c": 18.902}, "sites": [["Na", "4d", "1/3", "2/3", 0.0145], ["Na", "4d", "1/3", "2/3", 0.3212], ["Ce", "4c", 0, 0, 0.1506], ["Cl", "6f", 0.3104, 0, 0.25], ["Cl", "12g", 0.0256, 0.3626, 0.9163]], "relaxed_in": "r²SCAN+U (U = 1 eV on Ce)", "starting_structure": "a calculated one from the Alexandria database"}, "values": {"sites": {"Na1": {"Vzz_1e21_V_per_m2": 0.127, "asymmetry": 0.0, "isotope": "23Na", "quadrupole_coupling_size_MHz": 0.319, "highest_NQR_line_MHz": 0.16}, "Na2": {"Vzz_1e21_V_per_m2": 0.038, "asymmetry": 0.0, "isotope": "23Na", "quadrupole_coupling_size_MHz": 0.095, "highest_NQR_line_MHz": 0.048}, "Ce": {"Vzz_1e21_V_per_m2": null}, "Cl1": {"Vzz_1e21_V_per_m2": -2.48, "asymmetry": 0.14, "Vzz_axis": "at 69° to its shortest bond (to Na)", "isotope": "35Cl", "quadrupole_coupling_size_MHz": 4.9, "highest_NQR_line_MHz": 2.46}, "Cl2": {"Vzz_1e21_V_per_m2": -2.25, "asymmetry": 0.85, "Vzz_axis": "at 78° to its shortest bond (to Na)", "isotope": "35Cl", "quadrupole_coupling_size_MHz": 4.45, "highest_NQR_line_MHz": 2.48}}}, "ground_state": {"method": "r²SCAN+U", "program": "dft", "energy_above_hull_meV_per_atom": 51, "magnetic_order": "ferromagnetic", "kind_of_order_is_decided_in_this_method": false}, "notes_on_the_results": {"notes": ["In 10²¹ V/m², Vzz comes out as +6.25 (asymmetry 0.00) at Ce. That isn't given as a value, since the f shell may be partly filled, and this calculation can't be relied on for which of its orbitals are filled.", "By Löwdin's projections, Cl1's p orbital along the axis of Vzz holds 1.89 electrons, and the two across it 1.83 each on average; Cl2's p orbital along the axis of Vzz holds 1.91 electrons, and the two across it 1.86 each on average. These counts move charge from anions to cations, so they compare only between sites with like neighbours, and to about 0.03 electron. In our tests an imbalance of under 0.2 electron followed the gradient poorly.", "Where the asymmetry is near 1, Vzz's sign and axis say little.", "The remaining notes are on the crystal's structure and ground state.", "The magnetic order is undecided, since the lowest states are too close to rank with confidence.", "The electrons with a U may settle in several states, and this is the lowest that a search found in this cell."]}, "run_times": {"this_property": ["r²SCAN+U single point with electric field gradients (30 atoms, 54 k-points, spin-polarised): 45 s on 16 vCPUs (AMD EPYC).", "r²SCAN+U single point (30 atoms, 54 k-points, spin-polarised): 48 s on 16 vCPUs (AMD EPYC).", "Together these used 25 vCPU-minutes."]}}